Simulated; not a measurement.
{"formula": "SrLa2F8", "space_group": "Cm", "property": "band gap under pressure", "method": {"name": "r²SCAN, from cells of slightly less and more volume with the shape and atoms relaxed, at 0 K", "program": "dft", "known_error": "In our tests of r²SCAN on nine mostly stiff crystals without moments, the gap's dE/d ln V was on average 1.0 eV from the measured one and its dE/dP 7 meV per GPa, though a soft crystal's error per GPa can be many times that."}, "notes": ["The remaining notes are on the crystal's structure and ground state.", "The gap of a halide in r²SCAN is typically 25 to 35% too narrow, by our tests."], "caution": "Some of these results are doubtful; see the notes after them.", "structure": {"cell": {"a": 7.289, "b": 10.835, "c": 4.458, "beta": 105.52}, "sites": [["Sr", "2a", 0, 0, 0], ["La", "4b", 0.0111, 0.3204, 0.3853], ["F", "2a", 0.3737, 0, 0.0828], ["F", "2a", 0.6507, 0, 0.6872], ["F", "4b", -0.0016, 0.2322, 0.8763], ["F", "4b", 0.1976, 0.1337, 0.4412], ["F", "4b", 0.3141, 0.3656, 0.2851]], "relaxed_in": "r²SCAN", "starting_structure": "a calculated one from the Alexandria database"}, "values": {"gap_slope_with_pressure_meV_per_GPa": 25.8, "gap_slope_with_log_volume_eV": -1.54, "least_direct_gap_slope_with_log_volume_eV": -1.39, "hydrostatic_bulk_modulus_GPa": 59.6}, "ground_state": {"method": "r²SCAN", "program": "dft", "energy_above_hull_meV_per_atom": 72, "band_gap_eV": 7.37, "magnetic_order": "none"}, "notes_on_the_results": {"notes": ["With 2% less and more volume (steps of 0.02 in ln V), and the shape and atoms relaxed, the pressure changes by +1.25 and −1.13 GPa, which is a bulk modulus of 59.6 GPa. Each 1% of volume changes a by 0.30%, b by 0.22% and c by 0.45%, and the angles too.", "The r²SCAN gap changes by +29 meV when squeezed and by −33 meV when stretched, so dE/d ln V is −1.54 eV and dE/dP is 25.8 meV per GPa.", "The least direct gap changes by +26 meV when squeezed and by −30 meV when stretched, so its dE/d ln V is −1.39 eV and its dE/dP is 23.4 meV per GPa.", "In this method a strain lowers the structure's energy, so it is mechanically unstable, and these results are for it with its symmetry kept."]}, "run_times": {"this_property": ["r²SCAN relaxation in a fixed cell, 7 runs (11 atoms, 224 k-points): from 12 s (2 steps) to 23 s (4 steps) on 16 vCPUs (AMD EPYC), summing to 2.0 min.", "r²SCAN single point with band energies, 3 runs (11 atoms, 75 k-points): from 23 s (bands at 80 k-points) to 23 s (bands at 81 k-points) on 4 vCPUs (AMD EPYC), summing to 69 s.", "Together these used 37 vCPU-minutes."]}}